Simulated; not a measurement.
{"formula": "ScMg5Ag4", "space_group": "P4/mmm", "property": "plasma frequency and Fermi velocity", "method": {"name": "r²SCAN", "program": "The DFT code and BoltzTraP2 26.3.1", "known_error": "In our tests on 28 metals, its plasma frequencies missed the measured ones by 13% in the median and were mostly too high, most of all in the magnets Fe and FeSn, at 1.7 and 2.6 times the measured."}, "notes": ["BoltzTraP2 interpolated the bands from 675 irreducible k-points. The sums over the Fermi surface are at 300 K, without spin–orbit coupling. The plasma frequency is Drude's, unscreened. All electrons are taken to have one mean free path λ, which isn't calculated. Correlations that make electrons heavier are left out.", "These are the figures of the magnetic order that is given, and can change much with that order."], "caution": "The crystal's structure or ground state is in some doubt; see the notes after the results.", "structure": {"cell": {"a": 3.271, "c": 17.896}, "sites": [["Sc", "1a", 0, 0, 0], ["Mg", "1d", 0.5, 0.5, 0.5], ["Mg", "2h", 0.5, 0.5, 0.1256], ["Mg", "2h", 0.5, 0.5, 0.3126], ["Ag", "2g", 0, 0, 0.2189], ["Ag", "2g", 0, 0, 0.4064]], "relaxed_in": "r²SCAN", "starting_structure": "a calculated one from the Alexandria database"}, "values": {"plasma_frequency_eV": 6.08, "rms_fermi_velocity_1e5_m_per_s": 7.7, "resistivity_times_mean_free_path_1e-16_ohm_m2": 11.1, "lowest_plasma_frequency_eV": 5.88, "highest_plasma_frequency_eV": 6.18, "resistivity_times_mean_free_path_along_best_axis_1e-16_ohm_m2": 10.4, "resistivity_times_mean_free_path_along_worst_axis_1e-16_ohm_m2": 12.8, "spin_polarisation_of_current_percent": -7}, "ground_state": {"method": "r²SCAN", "program": "dft", "energy_above_hull_meV_per_atom": 35, "magnetic_order": "ferromagnetic"}, "notes_on_the_results": {"notes": ["The plasma frequency is 6.18 eV in the ab plane and 5.88 along c, with a root mean square of 6.08.", "The resistivity times λ is 10.4 × 10⁻¹⁶ Ω m² in the ab plane and 12.8 along c, with a harmonic mean of 11.1.", "The mean plasma frequency is 4.14 eV for the majority spin and 4.46 eV for the minority spin, which add in squares. In these sums the two spins have 0.27 and 0.19 states per eV and atom, with root-mean-square velocities of 6.82 and 8.81 × 10⁵ m/s. With one relaxation time, the current's spin polarisation is 7%, in favour of the minority spin.", "The remaining notes are on the crystal's structure and ground state.", "DFT often gives a metal weak moments that the real one lacks, so this one's may not be real."]}, "run_times": {"this_property": ["r²SCAN single point with band energies, 8 runs (10 atoms, 484 k-points, spin-polarised): from 14 s (bands at 56 k-points) to 39 s (bands at 320 k-points) on 16 vCPUs (AMD EPYC), summing to 3.6 min.", "BoltzTraP2, band interpolation and Boltzmann transport, 4 runs (10 atoms, 18 bands): from 29 s (56 irreducible k-points) to 33 s (675 irreducible k-points) on 4 vCPUs (AMD EPYC), summing to 2.0 min.", "Together these used 65 vCPU-minutes."]}}